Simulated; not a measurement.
{"formula": "Zr2Ir3Al9", "space_group": "Cmcm", "property": "Mössbauer parameters", "of": {"nucleus": "193Ir"}, "method": {"name": "r²SCAN", "program": "dft", "known_error": "These runs use's own PAW data, which differ from the ground state's."}, "notes": ["Spin–orbit coupling is left out, which can move the gradients at and beside Ir. In our tests it moved some heavy elements' by next to nothing, and Bi's in Bi₂Se₃ by over half.", "Where the asymmetry is near 1, the signs and Vzz's axis say little."], "values": {"sites": {"Ir1": {"isomer_shift_mm_per_s": 0.36, "quadrupole_splitting_mm_per_s": -1.83, "Vzz_1e21_V_per_m2": -11.8, "asymmetry": 0.19, "Vzz_axis": "at 48° to its shortest bond (to Al)"}, "Ir2": {"isomer_shift_mm_per_s": 0.4, "quadrupole_splitting_mm_per_s": 1.28, "Vzz_1e21_V_per_m2": 7.34, "asymmetry": 0.93, "Vzz_axis": "at 46° to its shortest bond (to Al)"}}, "mean_isomer_shift_mm_per_s": 0.39}, "structure": {"cell": {"a": 12.867, "b": 7.463, "c": 9.191}, "sites": [["Zr", "8g", 0.1609, 0.1675, 0.25], ["Ir", "4a", 0, 0, 0], ["Ir", "8e", 0.3272, 0, 0], ["Al", "4c", 0, 0.8751, 0.25], ["Al", "8f", 0, 0.3323, 0.0553], ["Al", "8g", 0.107, 0.5541, 0.25], ["Al", "16h", 0.1681, 0.1666, 0.5757]], "relaxed_in": "r²SCAN", "starting_structure": "a guess, made by putting other elements into another crystal's structure, and relaxing or resizing it with learned potentials"}, "ground_state": {"method": "r²SCAN", "program": "dft", "energy_above_hull_meV_per_atom": 0, "magnetic_order": "none"}, "notes_on_the_results": {"notes": ["The parameters are for atoms at rest. Velocities are for the γ ray of 73 keV. The splitting has the sign of eQVzz, for the ground level's tabulated quadrupole moment Q of +751 mb (Stone, IAEA, INDC(NDS)-0833, 2021). A site's number counts its element's sites in the structure's order.", "By Löwdin's projections in the DFT code, Ir1's d orbitals hold 8.18 electrons, and dxy + dx²−y² − (dxz + dyz)/2 − dz² is −0.02, with z along the axis of Vzz; Ir2's d orbitals hold 8.19 electrons, and dxy + dx²−y² − (dxz + dyz)/2 − dz² is +0.01, with z along the axis of Vzz. These counts move charge from anions to cations, so they compare only between sites with like neighbours, and to about 0.03 electron. A positive imbalance makes Vzz more positive, but uneven p orbitals, which aren't counted, often outweigh it.", "The isomer shift is against Ir metal, from the density at the nucleus by a straight line that is fitted to the measured shifts of 7 sites. So few sites make the known error itself unsure, and five of them are complex ions, which we calculated in salts of our own choice."]}, "run_times": {"this_property": ["r²SCAN single point with electric field gradients (28 atoms, 240 k-points): 99 s on 4 vCPUs (Intel Xeon).", "r²SCAN single point with electric field gradients on a coarser k-mesh as a check (28 atoms, 144 k-points): 30 s on 4 vCPUs (Intel Xeon).", "r²SCAN single point (28 atoms, 192 k-points): 28 s on 16 vCPUs (AMD EPYC).", "Together these used 16 vCPU-minutes."]}}